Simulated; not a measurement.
{"formula": "K3LiPa2Se6", "space_group": "C2/m", "property": "electric field gradients and quadrupole couplings", "method": {"name": "r²SCAN+rVV10", "program": "dft", "known_error": "In our tests on 74 crystals, none a known magnet or with a U, 83 quadrupole couplings lay typically 10% from the measured ones, but small ones can be far off, and in four salts with nearly degenerate d orbitals Fe's Mössbauer splittings were mostly 1.6 to 3 times too large."}, "notes": ["The gradients are for atoms at rest. Vzz is the tensor's principal value of largest size. A coupling is the size of eQVzz/h, for the isotope's tabulated quadrupole moment Q (Stone, IAEA, INDC(NDS)-0833, 2021). A site's number counts its element's sites in the structure's order.", "Spin–orbit coupling is left out, which can move the gradients at and beside Pa. In our tests it moved some heavy elements' by next to nothing, and Bi's in Bi₂Se₃ by over half.", "The gradients are those of the magnetic state, whose order, uneven filling of the orbitals or slight distortion can give a site a gradient or an asymmetry that the structure's symmetry forbids. Where it makes a site's atoms differ, the largest is given. An NQR line leaves out the hyperfine field of that order, which would split it.", "The remaining notes are on the crystal's structure and ground state.", "Few compounds of Pa have been made, so a missing competing phase is likelier than usual.", "A partly filled 5f shell has several states in r²SCAN, and a calculation can end in one that is up to 0.1 eV per atom above the lowest, with another gap and another ranking of the magnetic orders.", "r²SCAN puts the filled 5f levels of protactinium too high and the empty ones too low, so the real gap may be much wider than r²SCAN's.", "With spin–orbit coupling a gap in r²SCAN+rVV10 is usually too narrow, so it needn't be nearer the real one than the gap without.", "r²SCAN+rVV10 can choose the wrong magnetic order, or give one to a crystal that really has none."], "caution": "Some of these results are doubtful; see the notes after them.", "values": {"sites": {"K1": {"Vzz_1e21_V_per_m2": -1.63, "asymmetry": 0.02, "isotope": "39K", "quadrupole_coupling_size_MHz": 2.38, "highest_NQR_line_MHz": 1.19}, "K2": {"Vzz_1e21_V_per_m2": -1.48, "asymmetry": 0.1, "isotope": "39K", "quadrupole_coupling_size_MHz": 2.15, "highest_NQR_line_MHz": 1.08}, "Li": {"Vzz_1e21_V_per_m2": 0.022, "asymmetry": 0.21, "Vzz_axis": "at 63° to its shortest bond (to Se)", "isotope": "7Li", "quadrupole_coupling_size_MHz": 0.022, "highest_NQR_line_MHz": 0.011}, "Pa": {"Vzz_1e21_V_per_m2": null}, "Se1": {"Vzz_1e21_V_per_m2": -1.12, "asymmetry": 0.9}, "Se2": {"Vzz_1e21_V_per_m2": -1.26, "asymmetry": 0.89}}}, "structure": {"cell": {"a": 7.335, "b": 12.708, "c": 7.897, "beta": 107.92}, "sites": [["K", "2a", 0, 0, 0], ["K", "4g", 0, 0.3389, 0], ["Li", "2d", 0, 0.5, 0.5], ["Pa", "4h", 0, 0.1672, 0.5], ["Se", "4i", 0.2268, 0, 0.7062], ["Se", "8j", 0.2414, 0.3283, 0.7092]], "relaxed_in": "r²SCAN+rVV10", "starting_structure": "a calculated one from the Alexandria database"}, "ground_state": {"method": "r²SCAN+rVV10", "program": "dft", "energy_above_hull_meV_per_atom": 1, "magnetic_order": "antiferromagnetic"}, "notes_on_the_results": {"notes": ["In 10²¹ V/m², Vzz comes out as +7.0 (asymmetry 0.11) at Pa. That isn't given as a value, since the f shell may be partly filled, and this calculation can't be relied on for which of its orbitals are filled.", "Where the asymmetry is near 1, Vzz's sign and axis say little.", "The remaining notes are on the crystal's structure and ground state.", "The ground state's moments on protactinium are the spins alone, without the orbital moments that spin–orbit coupling brings. The real moments on protactinium, and their order, may be quite different, or they may vanish."]}, "run_times": {"this_property": ["r²SCAN+rVV10 single point with electric field gradients (12 atoms, 108 k-points, spin-polarised): 2.2 min on 16 vCPUs (Intel Xeon)."]}}